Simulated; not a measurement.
{"formula": "YCu", "space_group": "Pm-3m", "property": "relaxed structure and ground state", "method": {"name": "r²SCAN", "program": "dft", "in_general": "The crystal is relaxed with density functional theory in a plane-wave PAW code, using r²SCAN, a meta-GGA functional, with spin. DFT starts from a learned potential's guess (PET-MAD or PET-OMat) where that lies near the starting structure, and from the starting structure too where the guess goes far. A few collinear magnetic orders are tried wherever a moment survives, and the relaxation keeps the starting symmetry unless such an order lowers it. All this is at 0 K, for perfectly ordered crystals, without zero-point energy, spin–orbit coupling, a Hubbard U or long-range dispersion forces."}, "values": {"volume_Å3_per_atom": 20.77, "density_g_per_cm3": 6.1, "formation_energy_eV_per_atom": -0.222, "cohesive_energy_eV_per_atom": 4.23, "band_gap_eV": 0.0, "magnetic_order": "none"}, "structure": {"cell": {"a": 3.463}, "sites": [["Y", "1a", 0, 0, 0], ["Cu", "1b", 0.5, 0.5, 0.5]], "relaxed_in": "r²SCAN", "starting_structure": "a calculated one from the Materials Project", "before_relaxation": {"space_group": "Pm-3m", "cell": {"a": 3.458}, "sites": [["Y", "1a", 0, 0, 0], ["Cu", "1b", 0.5, 0.5, 0.5]]}}, "notes_on_the_results": {"notes": ["Relaxed YCu: space group Pm-3m, 2 atoms in the primitive cell, 20.77 Å³ per atom, 6.10 g/cm³", "Neighbours: Y has 8 Cu at 3.00 Å and 6 Y at 3.46 Å. Cu has 8 Y at 3.00 Å and 6 Cu at 3.46 Å.", "Formation energy: −0.222 eV per atom, from hcp Y (space group P6_3/mmc, ferromagnetic in r²SCAN, unlike the real metal; the moments lower it by about 40 meV per atom) and fcc Cu (space group Fm-3m).", "Cohesive energy: 4.23 eV per atom, from free atoms. The elements' own are Y 4.12, Cu 3.89. The calculated values leave out spin–orbit coupling, which lowers the cohesive energy of this crystal by 0.02 eV per atom, to 4.21. That estimate has only the changes in the elements' own cohesive energies.", "Magnetism: no moments. No lower state came from starting with parallel or opposed spins.", "Band gap (r²SCAN): none, so it is a metal. The density of states at the Fermi level, averaged over about 0.1 eV, is 0.53 per eV per atom."]}, "run_times": {"this_calculation": ["r²SCAN single point, 10 runs: from 5 s (2 atoms, 256 k-points, spin-polarised) to 12 s (4 atoms, 864 k-points, spin-polarised, light settings) on 4 vCPUs (AMD EPYC), summing to 66 s.", "r²SCAN relaxation, 2 runs (2 atoms): 6 s (2,000 k-points, 2 steps) and 11 s (5,324 k-points, 4 steps) on 4 vCPUs (AMD EPYC).", "r²SCAN single point with band energies (2 atoms, 11×11×11 k-mesh, bands at 190 k-points): 6 s on 4 vCPUs (AMD EPYC).", "Together these used 5.9 vCPU-minutes."]}}